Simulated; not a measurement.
{"formula": "Sc2MgMnC", "space_group": "P4/mmm", "property": "magnetic ordering temperature, exchange couplings and magnons", "method": {"name": "r²SCAN linear response, with a classical Monte Carlo", "program": "The DFT code and UppASD 6.0.2"}, "notes": ["The spins are turned slightly, with all the electrons free to relax, and the energy is mapped on E = −Σ J e·e over pairs of unit vectors, so a positive J favours parallel spins.", "The Curie–Weiss temperature is much rougher than an ordering temperature, and can have the wrong sign where couplings compete.", "A coupling's neighbours are the number of such pairs that an atom of its first site has, on average.", "The remaining notes are on the crystal's structure and ground state.", "r²SCAN can give a metal moments that are too large, or that the real one lacks, and can choose the wrong order."], "caution": "Some of these results are doubtful; see the notes after them.", "values": {"neel_temperature_K": 823, "mean_field_temperature_K": 1250, "curie_weiss_temperature_K": 276, "model_keeps_the_order": true, "magnon_bandwidth_meV": 401, "fastest_magnon_speed_km_per_s": 78, "mean_spins_with_what_they_induce_μB": {"Mn": 2.21}, "chief_couplings": [{"pair": "Mn–Mn", "distance_Å": 3.99, "neighbours": 2, "spins": "opposed", "J_meV": -99.5}, {"pair": "Mn–Mn", "distance_Å": 4.62, "neighbours": 4, "spins": "parallel", "J_meV": 21.9}, {"pair": "Mn–Mn", "distance_Å": 6.1, "neighbours": 8, "spins": "opposed", "J_meV": 7.9}, {"pair": "Mn–Mn", "distance_Å": 6.53, "neighbours": 4, "spins": "parallel", "J_meV": 29.5}, {"pair": "Mn–Mn", "distance_Å": 7.65, "neighbours": 8, "spins": "opposed", "J_meV": 2.9}, {"pair": "Mn–Mn", "distance_Å": 7.98, "neighbours": 2, "spins": "parallel", "J_meV": 5.4}, {"pair": "Mn–Mn", "distance_Å": 10.32, "neighbours": 8, "spins": "parallel", "J_meV": -1.8}, {"pair": "Mn–Mn", "distance_Å": 10.32, "neighbours": 8, "spins": "parallel", "J_meV": 0.8}]}, "structure": {"cell": {"a": 4.616, "c": 3.992}, "sites": [["Sc", "2e", 0, 0.5, 0.5], ["Mg", "1a", 0, 0, 0], ["Mn", "1c", 0.5, 0.5, 0], ["C", "1d", 0.5, 0.5, 0.5]], "relaxed_in": "r²SCAN", "starting_structure": "a calculated one from the Alexandria database"}, "ground_state": {"method": "r²SCAN", "program": "dft", "energy_above_hull_meV_per_atom": 23, "magnetic_order": "antiferromagnetic"}, "notes_on_the_results": {"notes": ["With all its spins parallel, the crystal lies 261 meV per spin above this order in r²SCAN, which is far more than in the model. So its spins don't follow the model, and none of these values can be relied on.", "In this calculation it is a metal. The moment on Mg (0.12 μB) counts as induced, and not as a spin. Induced moments are by Hirshfeld's partitioning.", "All of one atom's couplings add up to: Mn +322 meV. In such a sum each counts as positive where it favours this order. The model fades them out between 12 and 24 Å, and each sum is of the faded ones, though the chief couplings are given whole. In the model, parallel spins lie 125 meV per spin above this order, with the structure held.", "In the model this order is stable against every small turn, so no spiral, canting or other order lies lower.", "The magnons are from linear spin-wave theory without anisotropy. The higher magnons would be broadened by the electrons' spin flips.", "The response is on a k-mesh of 512 points, with a smearing of 0.1 eV.", "A metal's distant couplings converge slowly. In our test on 142 metals of up to 16 atoms, by the force theorem, a k-mesh 1.5 times as fine, with the couplings faded out by 36 Å, changed the mean-field temperature by a median 1%. It changed those stiffnesses and magnon speeds that we would give as values by a median 3%, and one in ten by over 14%, and it reversed the order's stability against small turns in 9 of the metals."]}, "run_times": {"this_property": ["r²SCAN single point (10 atoms, 96 k-points, spin-polarised, light settings): 24 s on 4 vCPUs (Intel Xeon).", "r²SCAN single point with exchange couplings (10 atoms, 512 k-points, spin-polarised): 10 min on 4 vCPUs (Intel Xeon).", "UppASD, classical Heisenberg Monte Carlo temperature scan with the model's ground state and spin waves (2 spins and 684 couplings per cell, supercells of some thousands of spins): 7.1 min on 2 vCPUs (AMD EPYC).", "Together these used 58 vCPU-minutes."]}}